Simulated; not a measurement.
{"formula": "Y2V4Fe3C3", "space_group": "C2/c", "property": "electric field gradients and quadrupole couplings", "method": {"name": "r²SCAN", "program": "dft", "known_error": "In our tests on 74 crystals, none a known magnet or with a U, 83 quadrupole couplings lay typically 10% from the measured ones, but small ones can be far off, and in four salts with nearly degenerate d orbitals Fe's Mössbauer splittings were mostly 1.6 to 3 times too large."}, "notes": ["The gradients are for atoms at rest. Vzz is the tensor's principal value of largest size. A coupling is the size of eQVzz/h, for the isotope's tabulated quadrupole moment Q (Stone, IAEA, INDC(NDS)-0833, 2021). A site's number counts its element's sites in the structure's order.", "The gradients are those of the magnetic state, whose order, uneven filling of the orbitals or slight distortion can give a site a gradient or an asymmetry that the structure's symmetry forbids. Where it makes a site's atoms differ, the largest is given. An NQR line leaves out the hyperfine field of that order, which would split it.", "The remaining notes are on the crystal's structure and ground state.", "r²SCAN puts the magnetic metals Cr, Fe and Co too low in energy beside many of their compounds, so one that has been made can seem unstable, most of all where that element is among its competing phases.", "r²SCAN can give a metal moments that are too large, or that the real one lacks, and can choose the wrong order."], "caution": "Some of these results are doubtful; see the notes after them.", "structure": {"cell": {"a": 9.124, "b": 5.281, "c": 13.541, "beta": 103.24}, "sites": [["Y", "8f", 0.039, 0.0812, 0.8758], ["V", "8f", 0.1097, 0.4063, 0.0787], ["V", "8f", 0.2287, 0.4214, 0.4213], ["Fe", "4e", 0, 0.4192, 0.25], ["Fe", "8f", 0.249, 0.1628, 0.25], ["C", "4c", 0.25, 0.25, 0], ["C", "8f", 0.0894, 0.2683, 0.4999]], "relaxed_in": "r²SCAN", "starting_structure": "a calculated one from the Open Quantum Materials Database"}, "values": {"sites": {"Y": {"Vzz_1e21_V_per_m2": -2.4, "asymmetry": 0.79}, "V1": {"Vzz_1e21_V_per_m2": -2.23, "asymmetry": 0.19, "Vzz_axis": "at 22° to its shortest bond (to C)", "isotope": "51V", "quadrupole_coupling_size_MHz": 2.81, "highest_NQR_line_MHz": 0.599}, "V2": {"Vzz_1e21_V_per_m2": -2.32, "asymmetry": 0.12, "Vzz_axis": "at 22° to its shortest bond (to C)", "isotope": "51V", "quadrupole_coupling_size_MHz": 2.92, "highest_NQR_line_MHz": 0.624}, "Fe1": {"Vzz_1e21_V_per_m2": 2.68, "asymmetry": 0.94}, "Fe2": {"Vzz_1e21_V_per_m2": 2.85, "asymmetry": 0.98}, "C1": {"Vzz_1e21_V_per_m2": 0.96, "asymmetry": 0.42}, "C2": {"Vzz_1e21_V_per_m2": -0.63, "asymmetry": 0.39}}}, "ground_state": {"method": "r²SCAN", "program": "dft", "energy_above_hull_meV_per_atom": 53, "magnetic_order": "ferrimagnetic", "kind_of_order_is_decided_in_this_method": false}, "notes_on_the_results": {"notes": ["By Löwdin's projections, V1's d orbitals hold 3.85 electrons, and dxy + dx²−y² − (dxz + dyz)/2 − dz² is −0.07, with z along the axis of Vzz; V2's d orbitals hold 3.86 electrons, and dxy + dx²−y² − (dxz + dyz)/2 − dz² is −0.07, with z along the axis of Vzz. These counts move charge from anions to cations, so they compare only between sites with like neighbours, and to about 0.03 electron. A positive imbalance makes Vzz more positive, but uneven p orbitals, which aren't counted, often outweigh it.", "At Y, Fe1, Fe2, C1 and C2, a coarser mesh of k-points may change the gradient by up to a quarter, or by 0.04 × 10²¹ V/m² where it is small.", "Where the asymmetry is near 1, Vzz's sign and axis say little.", "The remaining notes are on the crystal's structure and ground state.", "The magnetic order is undecided, since the lowest states are too close to rank with confidence."]}, "run_times": {"this_property": ["r²SCAN single point with electric field gradients, 2 runs (24 atoms, spin-polarised): 1.9 min (300 k-points) and 3.8 min (576 k-points) on 16 vCPUs (Intel Xeon).", "r²SCAN single point (24 atoms, 300 k-points, spin-polarised): 3.5 min on 16 vCPUs (Intel Xeon).", "Together these used 2.5 vCPU-hours."]}}